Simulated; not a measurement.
{"formula": "PbGa2PaBr8", "space_group": "P2/m", "property": "relaxed structure and formation energy", "method": {"name": "r²SCAN+rVV10", "program": "dft", "known_error": "On compounds of Pa to Cm in our tests, with or without rVV10, it missed over 50 measured formation enthalpies by 0.07 to 0.08 eV per atom and 147 volumes by 2.2% on average. Its competing phases and elements may have used any of our builds. Put on one zero, their energies agreed within 0.13 meV per atom in nine of ten, but about one magnetic run in fifty ended in another state."}, "notes": ["The values with spin–orbit coupling rest on a further run, with no atom moved and the spins started along c. All the others leave it out. With Pa to Cm we haven't tested the coupling's effect on the formation energy against measurement, and it can differ much between functionals and between programs.", "The hull is built from a list of measured and predicted phases of these elements, in the same method. Most of those were relaxed by a learned potential and then loosely by DFT, which in a few left the potential's cell as it was.", "In our tests the cohesive energies of Th to Cm missed by up to 1 eV per atom.", "Without spin–orbit coupling, which lowers free atoms of Tl, Pb, Bi and Po, the cohesive energy is too high.", "A label such as Br1 counts that element's sites, in the structure's order.", "Our list of phases has no other structure of this formula, so none was compared.", "Few compounds of Pa have been made, so a missing competing phase is likelier than usual.", "A partly filled 5f shell has several states in r²SCAN, and a calculation can end in one that is up to 0.1 eV per atom above the lowest, with another gap and another ranking of the magnetic orders.", "The moments on protactinium are the spins alone, without the orbital moment, which opposes the spin and is usually as large or larger. The real moments on protactinium, and their order, may be quite different, or they may vanish.", "Protactinium has no stable isotope, so this crystal is radioactive.", "With spin–orbit coupling a gap in r²SCAN+rVV10 is usually too narrow, so it needn't be nearer the real one than the gap without.", "r²SCAN+rVV10 can choose the wrong magnetic order, or give one to a crystal that really has none."], "caution": "Some of these results are doubtful; see the notes after them.", "structure": {"cell": {"a": 6.832, "b": 8.779, "c": 7.102, "beta": 92}, "sites": [["Pb", "1a", 0, 0, 0], ["Ga", "2l", 0.5, 0.236, 0.5], ["Pa", "1b", 0, 0.5, 0], ["Br", "2m", 0.2504, 0, 0.3521], ["Br", "2n", 0.2165, 0.5, 0.3339], ["Br", "4o", 0.2443, 0.2662, 0.8624]], "relaxed_in": "r²SCAN+rVV10", "before_relaxation": {"source": "a calculated one from the Alexandria database", "space_group": "P2/m", "cell": {"a": 7.042, "b": 8.943, "c": 7.39, "beta": 92.75}, "sites": [["Pb", "1a", 0, 0, 0], ["Ga", "2l", 0.5, 0.2343, 0.5], ["Pa", "1b", 0, 0.5, 0], ["Br", "2m", 0.2667, 0, 0.3328], ["Br", "2n", 0.2312, 0.5, 0.3134], ["Br", "4o", 0.2255, 0.2688, 0.8537]]}}, "values": {"formation_energy_eV_per_atom": -1.092, "energy_above_hull_meV_per_atom": 85, "cohesive_energy_eV_per_atom": 3.42, "band_gap_eV": 1.15, "gap_is_direct": false, "least_direct_gap_eV": 1.16, "density_g_per_cm3": 4.75, "volume_Å3_per_atom": 35.48, "magnetic_order": "ferromagnetic", "kind_of_order_is_decided_in_this_method": false, "net_moment_μB_per_formula_unit": 1.0, "formation_energy_with_spin_orbit_eV_per_atom": -1.066, "band_gap_with_spin_orbit_eV": 0.93, "dimensions_of_bonding": 3, "is_polar": false, "nearest_neighbours_Å": {"Pa–Br": 2.75, "Ga–Br": 2.86, "Pb–Br": 2.98}, "neighbours": {"Pb": "6 Br (2 at 2.98 and 4 at 3.05 Å) [PbBr₆ octahedron, angles 80 to 100°]", "Ga": "6 Br (2 at 2.86, 2 at 3.17 and 2 at 3.22 Å)", "Pa": "6 Br (2 at 2.75 and 4 at 2.84 Å) [PaBr₆ octahedron]", "Br1": "2 Ga at 2.86 Å and 1 Pb at 2.98 Å", "Br2": "1 Pa at 2.75 Å and 2 Ga at 3.22 Å", "Br3": "1 Pa at 2.84 Å, 1 Pb at 3.05 Å and 1 Ga at 3.17 Å"}, "lowest_mixture_of_other_formulas": [{"formula": "PaBr4", "space_group": "I4_1/a", "share_of_atoms": 0.417, "formation_energy_eV_per_atom": -1.688, "structure_is_by_analogy": true}, {"formula": "PbGa2Br6", "space_group": "R3", "share_of_atoms": 0.375, "formation_energy_eV_per_atom": -0.914, "structure_is_by_analogy": true}, {"formula": "PbBr2", "space_group": "Pnma", "share_of_atoms": 0.125, "formation_energy_eV_per_atom": -1.055, "structure_is_from": "the Materials Project"}, {"formula": "Ga", "share_of_atoms": 0.083}], "energy_above_that_mixture_meV_per_atom": 85}, "notes_on_the_results": {"notes": ["DFT reaches this structure both by itself and after a learned potential has taken the relaxation's first steps. No distortion of lower symmetry was looked for, except any that an order of spins or orbitals brings, so the crystal may be unstable against one.", "Another state ties with parallel spins, which are shown by convention.", "The lowest orders that were compared lie within 1 meV per magnetic atom of each other, so in this method the crystal would order only below about 10 K, if at all, unless other pairs of spins couple more strongly.", "Through its 6 Br, Pb shares edges with 2 Pa, and corners with 8 Ga. Through its 6 Br, Ga shares edges with 2 Ga, and corners with 4 Pb and 4 Pa. Through its 6 Br, Pa shares edges with 2 Pb, and corners with 8 Ga.", "The formation energy is relative to fcc Pb, α-Ga, tetragonal Pa and solid Br₂.", "The PaBr₄ in the mixture lies 4 meV per atom below a measured form, which is in space group I4_1/amd (COD 1527192).", "The magnetic order is undecided, since the lowest states are too close to rank with confidence.", "The gap depends on the order: in r²SCAN+rVV10 and on the same k-points, another state, with opposed spins and no net moment, has a gap that is 0.07 eV wider.", "The band gap is indirect, from the zone-boundary point k = (0, 0.5, 0.5) to the zone-boundary point k = (0.5, 0, −0.5). Both edges of the gap belong to the majority spin. The least direct gap within one spin lies at the zone-boundary point k = (0.5, 0, −0.5). r²SCAN puts the filled 5f levels of protactinium too high and the empty ones too low, so the real gap may be much wider than r²SCAN's, as it was by 1.5 to 2 eV in our tests of three dioxides. Here k is in the reciprocal axes of the conventional cell.", "Spin–orbit coupling changes the gap by at most a third, and on average narrows the direct gaps by under a third of the least one, so the bands are taken not to be inverted by it."]}, "run_times": {"relaxation_and_ground_state": ["The learned potential PET-MAD, first guess at the structure, which DFT may not use (12 atoms): 16 s on 4 vCPUs (AMD EPYC).", "r²SCAN+rVV10 single point, 5 runs (12 atoms): from 13 s (16 k-points, light settings) to 28 s (24 k-points, spin-polarised) on 4 vCPUs (Intel Xeon), summing to 1.9 min.", "r²SCAN+rVV10 single point, 7 runs (24 atoms, 8 k-points, spin-polarised, light settings): 6 to 14 s each on 16 vCPUs, summing to 81 s.", "r²SCAN+rVV10 relaxation, 5 runs (spin-polarised): from 9 s (12 atoms, 108 k-points, 2 steps) to 66 s (24 atoms, 54 k-points, 2 steps) on 16 vCPUs, summing to 3.0 min.", "r²SCAN+rVV10 single point with band energies, 3 runs (12 atoms, spin-polarised): from 6 s (16 k-points, bands at 18 k-points) to 40 s (108 k-points, bands at 70 k-points) on 16 vCPUs, summing to 78 s.", "r²SCAN+rVV10+SOC single point with band energies, 2 runs (12 atoms, 16 k-points): 28 s (bands at 18 k-points) and 29 s (with a search for the band edges over many further k-points) on 16 vCPUs (Intel Xeon).", "Together these used 1.9 vCPU-hours."]}}